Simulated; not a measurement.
{"series": "elimination from an adsorbed fragment, as the face changes (reaction: CH₃* + H* → CH₂* + H₂(g); crystal: 4H-SiC; cover of the other sites: H; site: an atom of a step's edge and the lower terrace's nearest)", "what_changes": "the face", "about": "These values are gathered from the members' own records, and the series may have further members that aren't given here. A pair of members is compared in the methods that have both. The methods disagree on it if two put it in opposite orders, each by more than any stated margin, and it's otherwise too close to tell if one is within that margin. Signs are counted likewise. A percentage is null where the mean size is within the margin. Agreement between methods doesn't show that they're right.", "quantities": [{"quantity": "the barrier from the lowest earlier minimum on the surface to the saddle, in eV", "methods_and_checks": [{"for": ["(000-1) with bilayer steps, at an atom of a step's edge and the lower terrace's nearest (Si–CH₃ and C–H)"], "about": "Plane-wave PAW DFT on slabs in the DFT code, with no zero-point terms. A learned potential proposed the structures, r²SCAN+rVV10 converged them, and any other method is a single point on those. This sort of step hasn't been checked against measurements. Where 17 of our saddles' energies from the gas were set against experiments, mostly for small molecules on silicon and metals, r²SCAN+rVV10 was off by 0.38 eV on average (70% of their mean size), and too low in 16. On the same structures the error was 0.30 eV (55%) in rev-vdW-DF2, 0.28 eV (51%) in RPBE. RPBE has no dispersion term, so can put a state that dispersion binds, as it does a large adsorbed molecule, far too high. The methods' agreement is therefore also counted without it. A value “on a cluster” is a hybrid's on the slab, corrected to the named method on a cluster that is cut from it, and so isn't independent of that hybrid's."}, {"for": ["(0001) with bilayer steps, at an atom of a step's edge and the lower terrace's nearest (C–CH₃ and Si–H)"], "about": "Plane-wave PAW DFT on slabs in the DFT code, with no zero-point terms. A learned potential proposed the structures, r²SCAN+rVV10 converged them, and any other method is a single point on those. This sort of step hasn't been checked against measurements. Where 17 of our saddles' energies from the gas were set against experiments, mostly for small molecules on silicon and metals, r²SCAN+rVV10 was off by 0.38 eV on average (70% of their mean size), and too low in 16. On the same structures the error was 0.30 eV (55%) in rev-vdW-DF2, 0.28 eV (51%) in RPBE. RPBE has no dispersion term, so can put a state that dispersion binds, as it does a large adsorbed molecule, far too high. The methods' agreement is therefore also counted without it."}], "members": [{"member": "(000-1) with bilayer steps, at an atom of a step's edge and the lower terrace's nearest (Si–CH₃ and C–H)", "r²SCAN+rVV10": 4.39, "HSE06-D3(BJ)": 4.62, "rev-vdW-DF2": 4.44, "RPBE": 4.43, "ωB97M-V": 4.87}, {"member": "(0001) with bilayer steps, at an atom of a step's edge and the lower terrace's nearest (C–CH₃ and Si–H)", "r²SCAN+rVV10": 3.44, "HSE06-D3(BJ)": 3.49, "rev-vdW-DF2": 3.27, "RPBE": 3.34, "ωB97M-V": 3.72}], "agreement": {"margin": 0.03, "all methods but RPBE": {"on_each_member's_sign": {"agree": 2, "disagree": 0}, "on_each_pair's_order": {"agree": 1, "disagree": 0}}, "all methods": {"on_each_member's_sign": {"agree": 2, "disagree": 0}, "on_each_pair's_order": {"agree": 1, "disagree": 0}}, "HSE06-D3(BJ) against r²SCAN+rVV10": {"on_each_member's_sign": {"agree": 2, "disagree": 0}, "on_each_pair's_order": {"agree": 1, "disagree": 0}, "mean_difference": 0.14, "mean_absolute_difference_as_percent_of_the_mean_size": 3.6, "mean_absolute_difference_in_changes_between_members_as_percent_of_their_mean_size": 18.9}, "rev-vdW-DF2 against r²SCAN+rVV10": {"on_each_member's_sign": {"agree": 2, "disagree": 0}, "on_each_pair's_order": {"agree": 1, "disagree": 0}, "mean_difference": -0.06, "mean_absolute_difference_as_percent_of_the_mean_size": 2.8, "mean_absolute_difference_in_changes_between_members_as_percent_of_their_mean_size": 23.2}, "ωB97M-V against r²SCAN+rVV10": {"on_each_member's_sign": {"agree": 2, "disagree": 0}, "on_each_pair's_order": {"agree": 1, "disagree": 0}, "mean_difference": 0.38, "mean_absolute_difference_as_percent_of_the_mean_size": 9.7, "mean_absolute_difference_in_changes_between_members_as_percent_of_their_mean_size": 21.1}, "RPBE against r²SCAN+rVV10": {"on_each_member's_sign": {"agree": 2, "disagree": 0}, "on_each_pair's_order": {"agree": 1, "disagree": 0}, "mean_difference": -0.03, "mean_absolute_difference_as_percent_of_the_mean_size": 1.8, "mean_absolute_difference_in_changes_between_members_as_percent_of_their_mean_size": 14.7}}}, {"quantity": "the largest rise on the whole way from the reactants to the products, any desorption included, in eV", "methods_and_checks": [{"for": ["(000-1) with bilayer steps, at an atom of a step's edge and the lower terrace's nearest (Si–CH₃ and C–H)"], "about": "Plane-wave PAW DFT on slabs in the DFT code, with no zero-point terms. A learned potential proposed the structures, r²SCAN+rVV10 converged them, and any other method is a single point on those. This sort of step hasn't been checked against measurements. Where 17 of our saddles' energies from the gas were set against experiments, mostly for small molecules on silicon and metals, r²SCAN+rVV10 was off by 0.38 eV on average (70% of their mean size), and too low in 16. On the same structures the error was 0.30 eV (55%) in rev-vdW-DF2, 0.28 eV (51%) in RPBE. RPBE has no dispersion term, so can put a state that dispersion binds, as it does a large adsorbed molecule, far too high. The methods' agreement is therefore also counted without it. A value “on a cluster” is a hybrid's on the slab, corrected to the named method on a cluster that is cut from it, and so isn't independent of that hybrid's."}, {"for": ["(0001) with bilayer steps, at an atom of a step's edge and the lower terrace's nearest (C–CH₃ and Si–H)"], "about": "Plane-wave PAW DFT on slabs in the DFT code, with no zero-point terms. A learned potential proposed the structures, r²SCAN+rVV10 converged them, and any other method is a single point on those. This sort of step hasn't been checked against measurements. Where 17 of our saddles' energies from the gas were set against experiments, mostly for small molecules on silicon and metals, r²SCAN+rVV10 was off by 0.38 eV on average (70% of their mean size), and too low in 16. On the same structures the error was 0.30 eV (55%) in rev-vdW-DF2, 0.28 eV (51%) in RPBE. RPBE has no dispersion term, so can put a state that dispersion binds, as it does a large adsorbed molecule, far too high. The methods' agreement is therefore also counted without it."}], "members": [{"member": "(000-1) with bilayer steps, at an atom of a step's edge and the lower terrace's nearest (Si–CH₃ and C–H)", "r²SCAN+rVV10": 4.39, "HSE06-D3(BJ)": 4.62, "rev-vdW-DF2": 4.44, "RPBE": 4.43, "ωB97M-V": 4.87}, {"member": "(0001) with bilayer steps, at an atom of a step's edge and the lower terrace's nearest (C–CH₃ and Si–H)", "r²SCAN+rVV10": 3.44, "HSE06-D3(BJ)": 3.49, "rev-vdW-DF2": 3.27, "RPBE": 3.34, "ωB97M-V": 3.72}], "agreement": {"margin": 0.03, "all methods but RPBE": {"on_each_member's_sign": {"agree": 2, "disagree": 0}, "on_each_pair's_order": {"agree": 1, "disagree": 0}}, "all methods": {"on_each_member's_sign": {"agree": 2, "disagree": 0}, "on_each_pair's_order": {"agree": 1, "disagree": 0}}, "HSE06-D3(BJ) against r²SCAN+rVV10": {"on_each_member's_sign": {"agree": 2, "disagree": 0}, "on_each_pair's_order": {"agree": 1, "disagree": 0}, "mean_difference": 0.14, "mean_absolute_difference_as_percent_of_the_mean_size": 3.6, "mean_absolute_difference_in_changes_between_members_as_percent_of_their_mean_size": 18.9}, "rev-vdW-DF2 against r²SCAN+rVV10": {"on_each_member's_sign": {"agree": 2, "disagree": 0}, "on_each_pair's_order": {"agree": 1, "disagree": 0}, "mean_difference": -0.06, "mean_absolute_difference_as_percent_of_the_mean_size": 2.8, "mean_absolute_difference_in_changes_between_members_as_percent_of_their_mean_size": 23.2}, "ωB97M-V against r²SCAN+rVV10": {"on_each_member's_sign": {"agree": 2, "disagree": 0}, "on_each_pair's_order": {"agree": 1, "disagree": 0}, "mean_difference": 0.38, "mean_absolute_difference_as_percent_of_the_mean_size": 9.7, "mean_absolute_difference_in_changes_between_members_as_percent_of_their_mean_size": 21.1}, "RPBE against r²SCAN+rVV10": {"on_each_member's_sign": {"agree": 2, "disagree": 0}, "on_each_pair's_order": {"agree": 1, "disagree": 0}, "mean_difference": -0.03, "mean_absolute_difference_as_percent_of_the_mean_size": 1.8, "mean_absolute_difference_in_changes_between_members_as_percent_of_their_mean_size": 14.7}}}, {"quantity": "the reaction energy, in eV", "methods_and_checks": [{"for": ["(000-1) with bilayer steps, at an atom of a step's edge and the lower terrace's nearest (Si–CH₃ and C–H)"], "about": "Plane-wave PAW DFT on slabs in the DFT code, with no zero-point terms. A learned potential proposed the structures, r²SCAN+rVV10 converged them, and any other method is a single point on those. This sort of step hasn't been checked against measurements. Where 17 of our saddles' energies from the gas were set against experiments, mostly for small molecules on silicon and metals, r²SCAN+rVV10 was off by 0.38 eV on average (70% of their mean size), and too low in 16. On the same structures the error was 0.30 eV (55%) in rev-vdW-DF2, 0.28 eV (51%) in RPBE. RPBE has no dispersion term, so can put a state that dispersion binds, as it does a large adsorbed molecule, far too high. The methods' agreement is therefore also counted without it. A value “on a cluster” is a hybrid's on the slab, corrected to the named method on a cluster that is cut from it, and so isn't independent of that hybrid's."}, {"for": ["(0001) with bilayer steps, at an atom of a step's edge and the lower terrace's nearest (C–CH₃ and Si–H)"], "about": "Plane-wave PAW DFT on slabs in the DFT code, with no zero-point terms. A learned potential proposed the structures, r²SCAN+rVV10 converged them, and any other method is a single point on those. This sort of step hasn't been checked against measurements. Where 17 of our saddles' energies from the gas were set against experiments, mostly for small molecules on silicon and metals, r²SCAN+rVV10 was off by 0.38 eV on average (70% of their mean size), and too low in 16. On the same structures the error was 0.30 eV (55%) in rev-vdW-DF2, 0.28 eV (51%) in RPBE. RPBE has no dispersion term, so can put a state that dispersion binds, as it does a large adsorbed molecule, far too high. The methods' agreement is therefore also counted without it."}], "members": [{"member": "(000-1) with bilayer steps, at an atom of a step's edge and the lower terrace's nearest (Si–CH₃ and C–H)", "r²SCAN+rVV10": 2.63, "CCSD(T) on a cluster": 2.64, "HSE06-D3(BJ)": 2.66, "rev-vdW-DF2": 2.32, "RPBE": 2.24, "ωB97M-V": 2.67}, {"member": "(0001) with bilayer steps, at an atom of a step's edge and the lower terrace's nearest (C–CH₃ and Si–H)", "r²SCAN+rVV10": 2.05, "HSE06-D3(BJ)": 2.15, "rev-vdW-DF2": 1.82, "RPBE": 1.63, "ωB97M-V": 2.12}], "agreement": {"margin": 0.03, "all methods but CCSD(T) on a cluster and RPBE": {"on_each_member's_sign": {"agree": 2, "disagree": 0}, "on_each_pair's_order": {"agree": 1, "disagree": 0}}, "all methods": {"on_each_member's_sign": {"agree": 2, "disagree": 0}, "on_each_pair's_order": {"agree": 1, "disagree": 0}}, "HSE06-D3(BJ) against r²SCAN+rVV10": {"on_each_member's_sign": {"agree": 2, "disagree": 0}, "on_each_pair's_order": {"agree": 1, "disagree": 0}, "mean_difference": 0.065, "mean_absolute_difference_as_percent_of_the_mean_size": 2.8, "mean_absolute_difference_in_changes_between_members_as_percent_of_their_mean_size": 12.1}, "rev-vdW-DF2 against r²SCAN+rVV10": {"on_each_member's_sign": {"agree": 2, "disagree": 0}, "on_each_pair's_order": {"agree": 1, "disagree": 0}, "mean_difference": -0.27, "mean_absolute_difference_as_percent_of_the_mean_size": 11.5, "mean_absolute_difference_in_changes_between_members_as_percent_of_their_mean_size": 13.8}, "ωB97M-V against r²SCAN+rVV10": {"on_each_member's_sign": {"agree": 2, "disagree": 0}, "on_each_pair's_order": {"agree": 1, "disagree": 0}, "mean_difference": 0.055, "mean_absolute_difference_as_percent_of_the_mean_size": 2.4, "mean_absolute_difference_in_changes_between_members_as_percent_of_their_mean_size": 5.2}, "RPBE against r²SCAN+rVV10": {"on_each_member's_sign": {"agree": 2, "disagree": 0}, "on_each_pair's_order": {"agree": 1, "disagree": 0}, "mean_difference": -0.405, "mean_absolute_difference_as_percent_of_the_mean_size": 17.3, "mean_absolute_difference_in_changes_between_members_as_percent_of_their_mean_size": 5.2}}}]}